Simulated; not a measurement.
{"formula": "CoNb2O6", "space_group": "P4_2/mnm", "property": "magnetic ground state among collinear orders", "method": {"name": "r²SCAN+U (U = 2.3 eV on Co)", "program": "dft", "known_error": "On oxides and halides with a U in our tests, it told rightly whether a magnet has a net moment or is an antiferromagnet in 158 of 184, missed measured ordered moments by 0.3 μB on average, and gave an order to 10 of 11 that really have none. Its competing phases and elements may have used any of our builds. Put on one zero, their energies agreed within 0.13 meV per atom in nine of ten, but about one magnetic run in fifty ended in another state."}, "notes": ["The moments are spins alone, and a site's is that within a sphere whose radius is about 0.4 of its atom's shortest bond.", "In our tests on oxides, the gap in r²SCAN with a U missed measured ones by 0.5 eV on average, and was about as often too wide as too narrow."], "caution": "Some of these results are doubtful; see the notes after them.", "values": {"magnetic_order": "antiferromagnetic", "kind_of_order_is_decided_in_this_method": true, "net_moment_μB_per_formula_unit": 0.0, "site_moments_μB": {"Co": [2.62, -2.62]}, "list_of_orders": [{"order": "the ground state's order (spins opposed in half of the Co–Co pairs at 4.75 Å and half at 5.67 Å)", "energy_meV_per_magnetic_atom": -2.8}, {"order": "parallel spins", "energy_meV_per_magnetic_atom": 0}, {"order": "spins opposed in none of the Co–Co pairs at 4.75 Å and half at 5.67 Å", "energy_meV_per_magnetic_atom": 0.4}, {"order": "spins opposed in all of the Co–Co pairs at 4.75 Å and half at 5.67 Å", "energy_meV_per_magnetic_atom": 0.4}]}, "structure": {"cell": {"a": 4.753, "c": 9.141}, "sites": [["Co", "2a", 0, 0, 0], ["Nb", "4e", 0, 0, 0.331], ["O", "4f", 0.311, 0.311, 0], ["O", "8j", 0.2958, 0.2958, 0.324]], "relaxed_in": "r²SCAN+U (U = 2.3 eV on Co)", "starting_structure": "a calculated one from the Materials Project"}, "ground_state": {"method": "r²SCAN+U", "program": "dft", "energy_above_hull_meV_per_atom": 24}, "notes_on_the_results": {"notes": ["By their coarse meshes of k-points, the list's energies can be several meV off.", "The crystal lies 24 meV per atom above another structure of this formula, a measured one (COD 8103680) in space group Pbcn.", "Spins are opposed in half of the Co–Co pairs at 4.75 Å and in half at 5.67 Å. The spins form (100) layers 2.4 Å apart, two up and two down.", "This is the lowest state found from six collinear starts. The list's distances and energies, per Co, are from rougher runs with fewer k-points, on the structure relaxed from parallel spins. With the full k-points, and relaxed only where that promised a gain, this state lies 2.8 meV per Co below parallel spins. Relaxing this order promised next to no gain, so its structure is the one to which the parallel start relaxed. The list leaves out further states, from +0.8 up.", "The electrons with a U may settle in several states, and this is the lowest that a search found in this cell."]}}